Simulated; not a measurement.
{"series": "dissociative adsorption, as the face changes (reaction: SiH₄(g) → SiH₃* + H*; crystal: Si; cover of the other sites: none)", "what_changes": "the face", "about": "These values are gathered from the members' own records, and the series may have further members that aren't given here. A pair of members is compared in the methods that have both. The methods disagree on it if two put it in opposite orders, each by more than any stated margin, and it's otherwise too close to tell if one is within that margin. Signs are counted likewise. A percentage is null where the mean size is within the margin. Agreement between methods doesn't show that they're right.", "quantities": [{"quantity": "the barrier from the lowest earlier minimum on the surface to the saddle, in eV", "methods_and_checks": ["Plane-wave PAW DFT on slabs in the DFT code, with no zero-point terms. A learned potential proposed the structures, r²SCAN+rVV10 converged them, and any other method is a single point on those. This sort of step missed our check against measurements. Against 3 measured activation energies of hydrides' and HCl's sticking on Si(001) and Ge(001), with zero-point terms added and the lowest of our mechanisms for each, r²SCAN+rVV10 was off by 0.33 eV on average (98% of their mean size), and too low in each. On the same structures the error was 0.26 eV (77%) in HSE06-D3(BJ), 0.21 eV (62%) in rev-vdW-DF2, 0.19 eV (57%) in RPBE. An apparent activation energy of sticking is only a rough measure of the saddle's energy from the gas. RPBE has no dispersion term, so can put a state that dispersion binds, as it does a large adsorbed molecule, far too high. The methods' agreement is therefore also counted without it."], "members": [{"member": "(001)-2×1 in a cell of four dimers, at the two atoms of one dimer (bare Si and bare Si)", "note": "Its own record lists a doubt.", "r²SCAN+rVV10": 0.22, "HSE06-D3(BJ)": 0.25, "rev-vdW-DF2": 0.29, "RPBE": 0.27}, {"member": "(001)-2×1 with rebonded SB steps, at two neighbouring rebonded atoms at a step's foot (bare Si and bare Si)", "note": "Its own record lists a doubt.", "r²SCAN+rVV10": 0.15, "HSE06-D3(BJ)": 0.18, "rev-vdW-DF2": 0.18, "RPBE": 0.1}, {"member": "(001)-2×1, at the two atoms of one dimer (bare Si and bare Si)", "note": "Its own record lists a doubt.", "r²SCAN+rVV10": 0.23, "HSE06-D3(BJ)": 0.26, "rev-vdW-DF2": 0.3, "RPBE": 0.28}, {"member": "(111)-2×2 with adatoms, at an adatom and the nearest rest atom (bare Si and bare Si)", "r²SCAN+rVV10": 0.74, "HSE06-D3(BJ)": 0.73, "rev-vdW-DF2": 0.76, "RPBE": 0.74}], "agreement": {"margin": 0.03, "all methods but RPBE": {"on_each_member's_sign": {"agree": 4, "disagree": 0}, "on_each_pair's_order": {"agree": 5, "disagree": 0, "too_close_to_tell": 1}}, "all methods": {"on_each_member's_sign": {"agree": 4, "disagree": 0}, "on_each_pair's_order": {"agree": 5, "disagree": 0, "too_close_to_tell": 1}}, "HSE06-D3(BJ) against r²SCAN+rVV10": {"on_each_member's_sign": {"agree": 4, "disagree": 0}, "on_each_pair's_order": {"agree": 5, "disagree": 0, "too_close_to_tell": 1}, "mean_difference": 0.02, "mean_absolute_difference_as_percent_of_the_mean_size": 7.5, "mean_absolute_difference_in_changes_between_members_as_percent_of_their_mean_size": 6.7}, "rev-vdW-DF2 against r²SCAN+rVV10": {"on_each_member's_sign": {"agree": 4, "disagree": 0}, "on_each_pair's_order": {"agree": 5, "disagree": 0, "too_close_to_tell": 1}, "mean_difference": 0.0475, "mean_absolute_difference_as_percent_of_the_mean_size": 14.2, "mean_absolute_difference_in_changes_between_members_as_percent_of_their_mean_size": 10.7}, "RPBE against r²SCAN+rVV10": {"on_each_member's_sign": {"agree": 4, "disagree": 0}, "on_each_pair's_order": {"agree": 5, "disagree": 0, "too_close_to_tell": 1}, "mean_difference": 0.0125, "mean_absolute_difference_as_percent_of_the_mean_size": 11.2, "mean_absolute_difference_in_changes_between_members_as_percent_of_their_mean_size": 19.7}}}, {"quantity": "the largest rise on the whole way from the reactants to the products, any desorption included, in eV", "methods_and_checks": ["Plane-wave PAW DFT on slabs in the DFT code, with no zero-point terms. A learned potential proposed the structures, r²SCAN+rVV10 converged them, and any other method is a single point on those. This sort of step missed our check against measurements. Against 3 measured activation energies of hydrides' and HCl's sticking on Si(001) and Ge(001), with zero-point terms added and the lowest of our mechanisms for each, r²SCAN+rVV10 was off by 0.33 eV on average (98% of their mean size), and too low in each. On the same structures the error was 0.26 eV (77%) in HSE06-D3(BJ), 0.21 eV (62%) in rev-vdW-DF2, 0.19 eV (57%) in RPBE. An apparent activation energy of sticking is only a rough measure of the saddle's energy from the gas. RPBE has no dispersion term, so can put a state that dispersion binds, as it does a large adsorbed molecule, far too high. The methods' agreement is therefore also counted without it."], "members": [{"member": "(001)-2×1 in a cell of four dimers, at the two atoms of one dimer (bare Si and bare Si)", "note": "Its own record lists a doubt.", "r²SCAN+rVV10": 0.22, "HSE06-D3(BJ)": 0.25, "rev-vdW-DF2": 0.29, "RPBE": 0.27}, {"member": "(001)-2×1 with rebonded SB steps, at two neighbouring rebonded atoms at a step's foot (bare Si and bare Si)", "note": "Its own record lists a doubt.", "r²SCAN+rVV10": 0.15, "HSE06-D3(BJ)": 0.18, "rev-vdW-DF2": 0.18, "RPBE": 0.1}, {"member": "(001)-2×1, at the two atoms of one dimer (bare Si and bare Si)", "note": "Its own record lists a doubt.", "r²SCAN+rVV10": 0.23, "HSE06-D3(BJ)": 0.26, "rev-vdW-DF2": 0.3, "RPBE": 0.28}, {"member": "(111)-2×2 with adatoms, at an adatom and the nearest rest atom (bare Si and bare Si)", "r²SCAN+rVV10": 0.74, "HSE06-D3(BJ)": 0.73, "rev-vdW-DF2": 0.76, "RPBE": 0.87}], "agreement": {"margin": 0.03, "all methods but RPBE": {"on_each_member's_sign": {"agree": 4, "disagree": 0}, "on_each_pair's_order": {"agree": 5, "disagree": 0, "too_close_to_tell": 1}}, "all methods": {"on_each_member's_sign": {"agree": 4, "disagree": 0}, "on_each_pair's_order": {"agree": 5, "disagree": 0, "too_close_to_tell": 1}}, "HSE06-D3(BJ) against r²SCAN+rVV10": {"on_each_member's_sign": {"agree": 4, "disagree": 0}, "on_each_pair's_order": {"agree": 5, "disagree": 0, "too_close_to_tell": 1}, "mean_difference": 0.02, "mean_absolute_difference_as_percent_of_the_mean_size": 7.5, "mean_absolute_difference_in_changes_between_members_as_percent_of_their_mean_size": 6.7}, "rev-vdW-DF2 against r²SCAN+rVV10": {"on_each_member's_sign": {"agree": 4, "disagree": 0}, "on_each_pair's_order": {"agree": 5, "disagree": 0, "too_close_to_tell": 1}, "mean_difference": 0.0475, "mean_absolute_difference_as_percent_of_the_mean_size": 14.2, "mean_absolute_difference_in_changes_between_members_as_percent_of_their_mean_size": 10.7}, "RPBE against r²SCAN+rVV10": {"on_each_member's_sign": {"agree": 4, "disagree": 0}, "on_each_pair's_order": {"agree": 5, "disagree": 0, "too_close_to_tell": 1}, "mean_difference": 0.045, "mean_absolute_difference_as_percent_of_the_mean_size": 20.9, "mean_absolute_difference_in_changes_between_members_as_percent_of_their_mean_size": 30.3}}}, {"quantity": "the saddle's energy from the gas, in eV", "methods_and_checks": ["Plane-wave PAW DFT on slabs in the DFT code, with no zero-point terms. A learned potential proposed the structures, r²SCAN+rVV10 converged them, and any other method is a single point on those. This sort of step missed our check against measurements. Against 3 measured activation energies of hydrides' and HCl's sticking on Si(001) and Ge(001), with zero-point terms added and the lowest of our mechanisms for each, r²SCAN+rVV10 was off by 0.33 eV on average (98% of their mean size), and too low in each. On the same structures the error was 0.26 eV (77%) in HSE06-D3(BJ), 0.21 eV (62%) in rev-vdW-DF2, 0.19 eV (57%) in RPBE. An apparent activation energy of sticking is only a rough measure of the saddle's energy from the gas. RPBE has no dispersion term, so can put a state that dispersion binds, as it does a large adsorbed molecule, far too high. The methods' agreement is therefore also counted without it."], "members": [{"member": "(001)-2×1 in a cell of four dimers, at the two atoms of one dimer (bare Si and bare Si)", "note": "Its own record lists a doubt.", "r²SCAN+rVV10": -0.19, "HSE06-D3(BJ)": -0.25, "rev-vdW-DF2": -0.07, "RPBE": 0.28}, {"member": "(001)-2×1 with rebonded SB steps, at two neighbouring rebonded atoms at a step's foot (bare Si and bare Si)", "note": "Its own record lists a doubt.", "r²SCAN+rVV10": -0.29, "HSE06-D3(BJ)": -0.37, "rev-vdW-DF2": -0.23, "RPBE": 0.13}, {"member": "(001)-2×1, at the two atoms of one dimer (bare Si and bare Si)", "note": "Its own record lists a doubt.", "r²SCAN+rVV10": -0.18, "HSE06-D3(BJ)": -0.24, "rev-vdW-DF2": -0.06, "RPBE": 0.29}, {"member": "(111)-2×2 with adatoms, at an adatom and the nearest rest atom (bare Si and bare Si)", "r²SCAN+rVV10": 0.49, "HSE06-D3(BJ)": 0.37, "rev-vdW-DF2": 0.49, "RPBE": 0.87}], "agreement": {"margin": 0.03, "all methods but RPBE": {"on_each_member's_sign": {"agree": 4, "disagree": 0}, "on_each_pair's_order": {"agree": 5, "disagree": 0, "too_close_to_tell": 1}}, "all methods": {"on_each_member's_sign": {"agree": 1, "disagree": 3}, "on_each_pair's_order": {"agree": 5, "disagree": 0, "too_close_to_tell": 1}}, "HSE06-D3(BJ) against r²SCAN+rVV10": {"on_each_member's_sign": {"agree": 4, "disagree": 0}, "on_each_pair's_order": {"agree": 5, "disagree": 0, "too_close_to_tell": 1}, "mean_difference": -0.08, "mean_absolute_difference_as_percent_of_the_mean_size": 27.8, "mean_absolute_difference_in_changes_between_members_as_percent_of_their_mean_size": 8.5}, "rev-vdW-DF2 against r²SCAN+rVV10": {"on_each_member's_sign": {"agree": 4, "disagree": 0}, "on_each_pair's_order": {"agree": 5, "disagree": 0, "too_close_to_tell": 1}, "mean_difference": 0.075, "mean_absolute_difference_as_percent_of_the_mean_size": 26.1, "mean_absolute_difference_in_changes_between_members_as_percent_of_their_mean_size": 17.9}, "RPBE against r²SCAN+rVV10": {"on_each_member's_sign": {"agree": 1, "disagree": 3}, "on_each_pair's_order": {"agree": 5, "disagree": 0, "too_close_to_tell": 1}, "mean_difference": 0.435, "mean_absolute_difference_as_percent_of_the_mean_size": 151.3, "mean_absolute_difference_in_changes_between_members_as_percent_of_their_mean_size": 13.6}}}, {"quantity": "the adsorption energy, in eV", "methods_and_checks": ["Plane-wave PAW DFT on slabs in the DFT code, with no zero-point terms. A learned potential proposed the structures, r²SCAN+rVV10 converged them, and any other method is a single point on those. This sort of step missed our check against measurements. Against 3 measured activation energies of hydrides' and HCl's sticking on Si(001) and Ge(001), with zero-point terms added and the lowest of our mechanisms for each, r²SCAN+rVV10 was off by 0.33 eV on average (98% of their mean size), and too low in each. On the same structures the error was 0.26 eV (77%) in HSE06-D3(BJ), 0.21 eV (62%) in rev-vdW-DF2, 0.19 eV (57%) in RPBE. An apparent activation energy of sticking is only a rough measure of the saddle's energy from the gas. RPBE has no dispersion term, so can put a state that dispersion binds, as it does a large adsorbed molecule, far too high. The methods' agreement is therefore also counted without it."], "members": [{"member": "(001)-2×1 in a cell of four dimers, at the two atoms of one dimer (bare Si and bare Si)", "note": "Its own record lists a doubt.", "r²SCAN+rVV10": -0.4, "HSE06-D3(BJ)": -0.49, "rev-vdW-DF2": -0.36, "RPBE": 0.01}, {"member": "(001)-2×1 with rebonded SB steps, at two neighbouring rebonded atoms at a step's foot (bare Si and bare Si)", "note": "Its own record lists a doubt.", "r²SCAN+rVV10": -0.44, "HSE06-D3(BJ)": -0.55, "rev-vdW-DF2": -0.41, "RPBE": 0.03}, {"member": "(001)-2×1, at the two atoms of one dimer (bare Si and bare Si)", "note": "Its own record lists a doubt.", "r²SCAN+rVV10": -0.41, "HSE06-D3(BJ)": -0.5, "rev-vdW-DF2": -0.36, "RPBE": 0.01}, {"member": "(111)-2×2 with adatoms, at an adatom and the nearest rest atom (bare Si and bare Si)", "r²SCAN+rVV10": -0.25, "HSE06-D3(BJ)": -0.37, "rev-vdW-DF2": -0.27, "RPBE": 0.13}], "agreement": {"margin": 0.03, "all methods but RPBE": {"on_each_member's_sign": {"agree": 4, "disagree": 0}, "on_each_pair's_order": {"agree": 4, "disagree": 0, "too_close_to_tell": 2}}, "all methods": {"on_each_member's_sign": {"agree": 0, "disagree": 1, "too_close_to_tell": 3}, "on_each_pair's_order": {"agree": 3, "disagree": 0, "too_close_to_tell": 3}}, "HSE06-D3(BJ) against r²SCAN+rVV10": {"on_each_member's_sign": {"agree": 4, "disagree": 0}, "on_each_pair's_order": {"agree": 4, "disagree": 0, "too_close_to_tell": 2}, "mean_difference": -0.103, "mean_absolute_difference_as_percent_of_the_mean_size": 27.3, "mean_absolute_difference_in_changes_between_members_as_percent_of_their_mean_size": 19.0}, "rev-vdW-DF2 against r²SCAN+rVV10": {"on_each_member's_sign": {"agree": 4, "disagree": 0}, "on_each_pair's_order": {"agree": 4, "disagree": 0, "too_close_to_tell": 2}, "mean_difference": 0.025, "mean_absolute_difference_as_percent_of_the_mean_size": 9.3, "mean_absolute_difference_in_changes_between_members_as_percent_of_their_mean_size": 37.9}, "RPBE against r²SCAN+rVV10": {"on_each_member's_sign": {"agree": 0, "disagree": 1, "too_close_to_tell": 3}, "on_each_pair's_order": {"agree": 3, "disagree": 0, "too_close_to_tell": 3}, "mean_difference": 0.42, "mean_absolute_difference_as_percent_of_the_mean_size": 112.0, "mean_absolute_difference_in_changes_between_members_as_percent_of_their_mean_size": 48.3}}}, {"quantity": "the reaction energy, in eV", "methods_and_checks": ["Plane-wave PAW DFT on slabs in the DFT code, with no zero-point terms. A learned potential proposed the structures, r²SCAN+rVV10 converged them, and any other method is a single point on those. This sort of step missed our check against measurements. Against 3 measured activation energies of hydrides' and HCl's sticking on Si(001) and Ge(001), with zero-point terms added and the lowest of our mechanisms for each, r²SCAN+rVV10 was off by 0.33 eV on average (98% of their mean size), and too low in each. On the same structures the error was 0.26 eV (77%) in HSE06-D3(BJ), 0.21 eV (62%) in rev-vdW-DF2, 0.19 eV (57%) in RPBE. An apparent activation energy of sticking is only a rough measure of the saddle's energy from the gas. RPBE has no dispersion term, so can put a state that dispersion binds, as it does a large adsorbed molecule, far too high. The methods' agreement is therefore also counted without it."], "members": [{"member": "(001)-2×1 in a cell of four dimers, at the two atoms of one dimer (bare Si and bare Si)", "note": "Its own record lists a doubt.", "r²SCAN+rVV10": -2.28, "HSE06-D3(BJ)": -2.33, "rev-vdW-DF2": -2.05, "RPBE": -1.7}, {"member": "(001)-2×1 with rebonded SB steps, at two neighbouring rebonded atoms at a step's foot (bare Si and bare Si)", "note": "Its own record lists a doubt.", "r²SCAN+rVV10": -2.44, "HSE06-D3(BJ)": -2.49, "rev-vdW-DF2": -2.14, "RPBE": -1.8}, {"member": "(001)-2×1, at the two atoms of one dimer (bare Si and bare Si)", "note": "Its own record lists a doubt.", "r²SCAN+rVV10": -2.28, "HSE06-D3(BJ)": -2.33, "rev-vdW-DF2": -2.04, "RPBE": -1.69}, {"member": "(111)-2×2 with adatoms, at an adatom and the nearest rest atom (bare Si and bare Si)", "r²SCAN+rVV10": -1.91, "HSE06-D3(BJ)": -2.13, "rev-vdW-DF2": -1.7, "RPBE": -1.34}], "agreement": {"margin": 0.03, "all methods but RPBE": {"on_each_member's_sign": {"agree": 4, "disagree": 0}, "on_each_pair's_order": {"agree": 5, "disagree": 0, "too_close_to_tell": 1}}, "all methods": {"on_each_member's_sign": {"agree": 4, "disagree": 0}, "on_each_pair's_order": {"agree": 5, "disagree": 0, "too_close_to_tell": 1}}, "HSE06-D3(BJ) against r²SCAN+rVV10": {"on_each_member's_sign": {"agree": 4, "disagree": 0}, "on_each_pair's_order": {"agree": 5, "disagree": 0, "too_close_to_tell": 1}, "mean_difference": -0.0925, "mean_absolute_difference_as_percent_of_the_mean_size": 4.2, "mean_absolute_difference_in_changes_between_members_as_percent_of_their_mean_size": 32.1}, "rev-vdW-DF2 against r²SCAN+rVV10": {"on_each_member's_sign": {"agree": 4, "disagree": 0}, "on_each_pair's_order": {"agree": 5, "disagree": 0, "too_close_to_tell": 1}, "mean_difference": 0.245, "mean_absolute_difference_as_percent_of_the_mean_size": 11.0, "mean_absolute_difference_in_changes_between_members_as_percent_of_their_mean_size": 17.6}, "RPBE against r²SCAN+rVV10": {"on_each_member's_sign": {"agree": 4, "disagree": 0}, "on_each_pair's_order": {"agree": 5, "disagree": 0, "too_close_to_tell": 1}, "mean_difference": 0.595, "mean_absolute_difference_as_percent_of_the_mean_size": 26.7, "mean_absolute_difference_in_changes_between_members_as_percent_of_their_mean_size": 13.8}}}]}